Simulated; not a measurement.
{"formula": "LiCdCl3", "space_group": "P2_1/m", "property": "spin–orbit splittings at the band edges", "method": {"name": "r²SCAN with spin–orbit coupling", "program": "dft", "known_error": "In our tests on 11 semiconductors with no atom heavier than tellurium, r²SCAN's split-off energies were typically 5% under the measured ones (in Carrier and Wei, arXiv:cond-mat/0403409), while its gaps are usually too narrow, and its spin splittings have had only one test against measurement (Sakano et al., arXiv:1205.3005)."}, "notes": ["The bands, and so the gap, were made self-consistent with spin–orbit coupling, with no atom moved.", "The crystal has an inversion, which with time reversal keeps every level twofold, so no band's spins are split.", "The remaining notes are on the crystal's structure and ground state.", "The gap of a halide in r²SCAN+rVV10 is typically 25 to 35% too narrow, by our tests."], "caution": "The crystal's structure or ground state is in some doubt; see the notes after the results.", "structure": {"cell": {"a": 6.249, "b": 3.852, "c": 9.212, "beta": 98.45}, "sites": [["Li", "2e", 0.1885, 0.25, 0.4444], ["Cd", "2e", 0.3653, 0.25, 0.8308], ["Cl", "2e", -0.0063, 0.25, 0.6617], ["Cl", "2e", 0.5227, 0.25, 0.3409], ["Cl", "2e", 0.7447, 0.25, -0.0007]], "relaxed_in": "r²SCAN+rVV10", "starting_structure": "a calculated one from the Alexandria database"}, "values": {"r²SCAN_gap_without_the_coupling_eV": 4.46, "r²SCAN_gap_with_the_coupling_eV": 4.45, "valence_top_at": "Γ", "conduction_bottom_at": "Γ", "valence_spin_splitting_meV": 0, "valence_spin_splitting_coefficient_α_eV_Å": 0, "conduction_spin_splitting_meV": 0, "conduction_spin_splitting_coefficient_α_eV_Å": 0}, "ground_state": {"method": "r²SCAN+rVV10", "program": "dft", "energy_above_hull_meV_per_atom": 19, "magnetic_order": "none"}, "notes_on_the_results": {"notes": ["Without the coupling, neither edge is a threefold level that lies clear of the other bands, so no split-off energy is given.", "The remaining notes are on the crystal's structure and ground state.", "The crystal's relaxation moved far from the starting structure."]}, "run_times": {"this_property": ["r²SCAN single point, 2 runs (10 atoms): 8 s (48 k-points) and 17 s (168 k-points) on 4 vCPUs (Intel Xeon).", "r²SCAN single point with band energies (10 atoms, 48 k-points, bands at 108 k-points): 7 s on 16 vCPUs (Intel Xeon).", "r²SCAN single point with band energies (10 atoms, 48 k-points, bands at 23 k-points): 9 s on 4 vCPUs (Intel Xeon).", "r²SCAN+SOC single point with band energies (10 atoms, 48 k-points, with a search for the band edges over many further k-points): 10 s on 16 vCPUs (Intel Xeon).", "Together these used 6.8 vCPU-minutes."]}}